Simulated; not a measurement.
{"reaction": "[Co(H₂O)₆]²⁺ + Cl⁻ ⇌ [CoCl(H₂O)₅]⁺ + H₂O", "what": "Binding of Cl⁻, to give Co(II) with 1 × chloride, at a net charge of +1", "ligand": {"name": "chloride", "as_a_neutral_molecule": "HCl", "SMILES_without_its_movable_protons,_and_with_its_donors_numbered": "[Cl-:1]"}, "about": "An equilibrium in water at 25 °C and infinite dilution, of the sort that decides what wet etches, cleans and polishes dissolve and keep in solution. A complex here has one central atom, and is given in its lowest form found, with whatever number of bound waters that has. Ions and ligands are crossed to fill series, so many of these species would really precipitate, polymerise or react further, or form too slowly to be seen, and none of that is considered.", "series": ["Binding of Cl⁻, to give M(II) with 1 × chloride, at a net charge of +1", "Binding of L, with a charge of −1, to give Co(II) with 1 × L, at a net charge of +1", "Binding of Cl⁻, to give Co(II) with n × chloride, at a net charge of +2 − n"], "method": {"solvent": "There are two models of the water, both inside a continuum. The fuller one gives each solute 12 explicit outer waters, beyond any that are bound to its centre. The other has no outer waters. The continuum has no hydrogen bonds, and hydrates small or highly charged ions too weakly, so without outer waters a reaction that neutralises charge is often too favourable by many powers of ten.", "structures": "The learned potential OrbMol-v2, with a cheap continuum and corrections from DFT, searched the number of bound waters, the donors, the protons' places, the shape and the conformation. The lowest forms were then relaxed in B3LYP-D4 by PySCF, in C-PCM water with SMD's radii, with def2-SVP on H to F, def2-TZVP on heavier atoms (less the main groups' f functions), and diffuse functions on N, chalcogens and halogens. They were ranked by their free energy in ωB97M-V, the main method, less 8 kJ/mol for each bound water, which is our estimate of its gain from outer waters. The lowest was given outer waters, as were any close second and any likely form with one or two more bound waters, which may last only among outer ones. The lowest of those was then taken, by that method and the potential's vibrations, or by DFT's own where those were in doubt. It's used in every method. The model with no outer waters uses the form from which that cluster was begun, which needn't be its own lowest. Except under its clusters, a species is described below as it is with no outer waters.", "outer_waters": "The learned potential searched about 250 arrangements of the outer waters on that form, and B3LYP-D4 relaxed the whole of the likeliest cluster in which the solute keeps its protons and ligands. Its vibrations are from one-sided differences of DFT's forces, less the potential's estimate of their anharmonic error. A solute X has the chemical potential of X(H₂O)₁₂, less that of (H₂O)₁₂ at a twelfth of the liquid's concentration. One minimum so stands for the liquid's many arrangements. Bound waters may come off as it relaxes, which leaves more than 12 outer ones, and those further ones are subtracted at water's own chemical potential. The solute's conformation isn't searched again among the waters, so it may keep an inner hydrogen bond that they would really open. A free ligand, or an ion with only water's ligands, usually has the mean of two or three independent searches. Any CCSD(T) value with outer waters is ωB97M-V's, plus what CCSD(T) changes in the reaction without them, in which each proton is for this counted as H₃O⁺ less H₂O. There is none if a species has another form among the waters.", "free_energies": "All methods share the terms for nuclear motion: a rigid rotor with B3LYP-D4's unscaled harmonic vibrations, from differences of its forces, with Grimme's free-rotor entropy for modes under about 100 cm⁻¹. Small imaginary wavenumbers, which waters' nearly free turns often give, count as real. The terms include the spin's multiplicity and the symmetry number, which for a complex and its clusters is that of its donors on the nearest ideal polyhedron, halved if it's chiral and its ligand isn't. A linear complex has the whole molecule's, if that is larger. Other forms, conformers and orbital degeneracy aren't counted. Solutes are at 1 mol/L, and water is the pure liquid.", "energies": "Final energies are single points by PySCF, in the def2-TZVPD basis with density fitting, in SMD's continuum of water at 25 °C, with SMD18's radii for Br and I and at least 2 Å for each metal. Elements past Kr have def2's scalar-relativistic core potentials, and there is no other relativity, no spin–orbit coupling and no counterpoise correction. The second continuum is C-PCM, with 1.2 times the van der Waals radii (1.32 Å for H, and at least 2.4 Å for metals) and no surface tensions. The values in a vacuum are on the same structures. There most ions with two or more negative charges don't bind their last electrons, which only the basis holds in. Open shells are unrestricted. Several fillings of the centre's open shell were tried where its levels lie close.", "water": "With outer waters, a water molecule's chemical potential is the step from (H₂O)₁₂ to (H₂O)₁₃, by the means of about 16 searches of each. Without them, it's that of one molecule in the continuum, at 55.34 mol/L.", "properties": "Charges, spins and Wiberg's bond orders are of ωB97M-V's orbitals in SMD, in intrinsic atomic orbitals that are built on the free atoms' Hartree–Fock orbitals. The frontier levels are that calculation's too, where the lowest empty one is often a diffuse state, and the dipole is about the centre of mass.", "tests": "Of 464 species that were searched again with twice the starts, 13 came out over 14 kJ/mol lower with outer waters, which is 2.5 powers of ten in a constant, and 13 as much higher. The largest fall was 25 kJ/mol. Of 925 searches of outer waters on ions that had several, 1 ended over 25 kJ/mol above their middle one, or the lower of two. Such a stray is left out, but wouldn't be noticed in a complex with a ligand, which nearly always has only one. In 189 reactions with no outer waters, ωB97M-V/def2-QZVPPD was 2.9 kJ/mol from the main method on average (4.2% of their free energies' mean size). In 189 reactions with no outer waters, ωB97M-V by Psi4 was 0.9 kJ/mol from the main method on average (1.3% of their free energies' mean size).", "runs": "The runs below include those on rival forms, whose warnings needn't apply to the forms that are used."}, "results": [{"model": "with 12 outer waters", "equation": "[Co(H₂O)₆]²⁺ + Cl⁻ ⇌ [CoCl(H₂O)₅]⁺ + H₂O", "known_error": "Against 553 binding constants that were measured, or follow from measured constants, ωB97M-V's values with 12 outer waters were 2.5 powers of ten off on average (50% of their mean size), with a mean error of +1.8. The other methods' average misses were: PBE0-D3(BJ) 3.3, r²SCAN-D4 2.9, CCSD(T) 2.5 (on 131). Between like-charged cases that differ only in the ion or the ligand, the 2741 changes were off by 67% of their measured mean size, and 92% of the 1754 of a power of ten or more had the right sign. Within one oxidation state, the 2708 changes were off by 67% of their measured mean size, and 92% of the 1736 of a power of ten or more had the right sign. The check of ωB97M-V, whose marks were 2 powers of ten, 50% and 85%, was missed. For the 270 with a ligand that we class, like this one, as binding by one donor, the mean error was +0.3, with a standard deviation of 1.9. For the 137 with this case's charges, the mean error was +1.3, with a standard deviation of 2.0. For the 52 with this ion, the mean error was +2.8, with a standard deviation of 2.4. For the 39 with this ligand, the mean error was −1.0, with a standard deviation of 2.0.", "scatter": "Independent searches of one solute's outer waters scatter by about 6 kJ/mol, which here is a standard deviation of about 1.3 in the value.", "log₁₀ K of binding": {"ωB97M-V": 1.1, "PBE0-D3(BJ)": 1.4, "r²SCAN-D4": 1.3}, "agreement": "The 3 methods agree in sign, and span 0.3, or 27% of ωB97M-V's value. They share the structures and the model of the water, whose errors aren't in that spread."}, {"model": "with no outer waters", "equation": "[Co(H₂O)₆]²⁺ + Cl⁻ ⇌ [CoCl(H₂O)₅]⁺ + H₂O", "known_error": "Against 553 binding constants that were measured, or follow from measured constants, ωB97M-V's values with no outer waters were 9.3 powers of ten off on average (185% of their mean size), with a mean error of +9.3. The other methods' average misses were: PBE0-D3(BJ) 10.0, r²SCAN-D4 10.1, LC-ωPBE-D3(BJ) 10.4, CCSD(T) 9.1 (on 188). Between like-charged cases that differ only in the ion or the ligand, the 2741 changes were off by 121% of their measured mean size, and 93% of the 1754 of a power of ten or more had the right sign. Within one oxidation state, the 2708 changes were off by 120% of their measured mean size, and 93% of the 1736 of a power of ten or more had the right sign. The check of ωB97M-V, whose marks were 2 powers of ten, 50% and 85%, was missed. For the 270 with a ligand that we class, like this one, as binding by one donor, the mean error was +6.9, with a standard deviation of 5.1. For the 137 with this case's charges, the mean error was +7.7, with a standard deviation of 4.2. For the 52 with this ion, the mean error was +7.8, with a standard deviation of 5.1. For the 39 with this ligand, the mean error was +8.3, with a standard deviation of 4.2.", "log₁₀ K of binding": {"ωB97M-V": 7.4, "PBE0-D3(BJ)": 7.8, "r²SCAN-D4": 8.2, "LC-ωPBE-D3(BJ)": 8.0}, "agreement": "The 4 methods agree in sign, and span 0.8, or 11% of ωB97M-V's value. They share the structures and the model of the water, whose errors aren't in that spread.", "in_another_continuum": {"ωB97M-V in C-PCM": 6.4}}], "free_energy's_parts_kJ_per_mol": {"ωB97M-V energy in a vacuum": -834.2, "ωB97M-V SMD solvation": 797.6, "B3LYP-D4 nuclear motion, with spin and symmetry": -5.7, "total with no outer waters": -42.3, "ωB97M-V change to the model with outer waters": 36.0, "total with 12 outer waters": -6.4}, "species": [{"species": "[Co(H₂O)₆]²⁺", "spin": "quartet", "spins_tried": ["quartet"], "ωB97M-V_⟨S²⟩": 3.754, "coordination_number": 6, "shape": "octahedral", "bonds_to_the_centre": [{"donor": "H₂O", "B3LYP-D4_lengths_Å": [2.112, 2.113, 2.113, 2.126, 2.126, 2.126], "ωB97M-V_bond_orders": [0.16, 0.16, 0.16, 0.16, 0.16, 0.16]}], "ωB97M-V_charges_e": {"Co": 1.44, "H₂O, on average": 0.09}, "ωB97M-V_spin_on_the_centre": 2.8, "most_positive_proton": {"on": "O", "ωB97M-V_charge_e": 0.436, "B3LYP-D4_bond_length_Å": 0.971}, "ωB97M-V_levels_eV": {"highest filled": -10.672, "lowest empty": 0.311}, "ωB97M-V_dipole_D": 8.37, "ωB97M-V_SMD_solvation_energy_kJ_per_mol": -928.8, "B3LYP-D4_zero_point_energy_kJ_per_mol": 384.8, "B3LYP-D4_symmetric_stretch_of_the_bonds_to_the_centre_cm⁻¹": 346, "symmetry_number": 24, "searched": {"relaxations by the learned potential": 396, "constitutions ranked by DFT": 13, "forms that DFT began to relax": 12}, "other_forms": [{"form": "[Co(H₂O)₅]²⁺", "spin": "quartet", "shape": "trigonal bipyramidal", "donors": {"H₂O": 5}, "free_energy_above_it_with_no_outer_waters_kJ_per_mol": {"ωB97M-V": 27.5, "PBE0-D3(BJ)": 23.6, "r²SCAN-D4": 29.8, "LC-ωPBE-D3(BJ)": 21.7}}], "its_clusters_with_outer_waters": [{"hydrogen_bonds_given_to_the_outer_waters": 12, "hydrogen_bonds_taken_from_them": 6, "ωB97M-V_charge_on_them_e": 0.52, "B3LYP-D4_bonds_to_the_centre_Å": {"H₂O": [2.138, 2.142, 2.143, 2.153, 2.156, 2.156]}, "ωB97M-V_chemical_potential_less_that_with_no_outer_waters_kJ_per_mol": -12.3}, {"hydrogen_bonds_given_to_the_outer_waters": 12, "hydrogen_bonds_taken_from_them": 3, "ωB97M-V_charge_on_them_e": 0.63, "B3LYP-D4_bonds_to_the_centre_Å": {"H₂O": [2.072, 2.134, 2.137, 2.148, 2.15, 2.172]}, "ωB97M-V_chemical_potential_less_that_with_no_outer_waters_kJ_per_mol": -23.4}, {"hydrogen_bonds_given_to_the_outer_waters": 12, "hydrogen_bonds_taken_from_them": 4, "ωB97M-V_charge_on_them_e": 0.59, "B3LYP-D4_bonds_to_the_centre_Å": {"H₂O": [2.073, 2.13, 2.151, 2.156, 2.162, 2.167]}, "ωB97M-V_chemical_potential_less_that_with_no_outer_waters_kJ_per_mol": -14.9}]}, {"species": "Cl⁻", "spin": "singlet", "ωB97M-V_most_negative_donor's_charge_e": -1.0, "ωB97M-V_levels_eV": {"highest filled": -8.9, "lowest empty": 2.17}, "ωB97M-V_dipole_D": 0.0, "ωB97M-V_SMD_solvation_energy_kJ_per_mol": -269.7, "B3LYP-D4_zero_point_energy_kJ_per_mol": 0.0, "symmetry_number": 1, "its_clusters_with_outer_waters": [{"hydrogen_bonds_given_to_the_outer_waters": 0, "hydrogen_bonds_taken_from_them": 4, "ωB97M-V_charge_on_them_e": -0.25, "ωB97M-V_chemical_potential_less_that_with_no_outer_waters_kJ_per_mol": -32.2}, {"hydrogen_bonds_given_to_the_outer_waters": 0, "hydrogen_bonds_taken_from_them": 4, "ωB97M-V_charge_on_them_e": -0.27, "ωB97M-V_chemical_potential_less_that_with_no_outer_waters_kJ_per_mol": -30.5}, {"hydrogen_bonds_given_to_the_outer_waters": 0, "hydrogen_bonds_taken_from_them": 4, "ωB97M-V_charge_on_them_e": -0.26, "ωB97M-V_chemical_potential_less_that_with_no_outer_waters_kJ_per_mol": -31.9}]}, {"species": "[CoCl(H₂O)₅]⁺", "spin": "quartet", "spins_tried": ["quartet"], "ωB97M-V_⟨S²⟩": 3.755, "coordination_number": 6, "shape": "octahedral", "opposite_each_other": ["Cl and H₂O", "H₂O and H₂O", "H₂O and H₂O"], "bonds_to_the_centre": [{"donor": "Cl", "B3LYP-D4_lengths_Å": [2.375], "ωB97M-V_bond_orders": [0.29]}, {"donor": "H₂O", "B3LYP-D4_lengths_Å": [2.139, 2.143, 2.144, 2.151, 2.157], "ωB97M-V_bond_orders": [0.15, 0.15, 0.14, 0.15, 0.14]}], "ωB97M-V_charges_e": {"Co": 1.39, "Cl": -0.8, "H₂O, on average": 0.08}, "ωB97M-V_spin_on_the_centre": 2.79, "most_positive_proton": {"on": "O", "ωB97M-V_charge_e": 0.434, "B3LYP-D4_bond_length_Å": 0.971}, "ωB97M-V_levels_eV": {"highest filled": -9.648, "lowest empty": 0.433}, "ωB97M-V_dipole_D": 12.44, "ωB97M-V_SMD_solvation_energy_kJ_per_mol": -370.1, "B3LYP-D4_zero_point_energy_kJ_per_mol": 323.8, "symmetry_number": 4, "searched": {"relaxations by the learned potential": 396, "constitutions ranked by DFT": 15, "forms that DFT began to relax": 12}, "other_forms": [{"form": "[CoCl(H₂O)₄]⁺", "spin": "quartet", "shape": "trigonal bipyramidal", "donors": {"Cl": 1, "H₂O": 4}, "free_energy_above_it_with_no_outer_waters_kJ_per_mol": {"ωB97M-V": 13.5, "PBE0-D3(BJ)": 8.6, "r²SCAN-D4": 13.1, "LC-ωPBE-D3(BJ)": 7.3}}], "B3LYP-D4_harmonic_wavenumbers_cm⁻¹": "55 67 97 103 114 121 128 129 139 141 143 160 174 190 212 236 289 302 313 325 382 411 417 423 441 527 545 555 570 636 1573 1582 1583 1585 1590 3745 3749 3750 3751 3753 3820 3824 3825 3826 3830", "B3LYP-D4_atoms_Å": "Co 0.000 0.000 0.000; Cl 1.924 -1.167 0.759; O -1.083 -0.269 1.824; O 0.973 0.431 -1.876; O -0.856 -1.802 -0.803; O 0.645 1.950 0.611; O -1.729 0.994 -0.789; H -2.026 -0.037 1.790; H -1.051 -1.168 2.190; H 0.370 0.529 -2.631; H 1.612 -0.250 -2.144; H -1.691 -2.069 -0.385; H -0.258 -2.560 -0.685; H 1.610 2.041 0.675; H 0.305 2.224 1.479; H -2.584 0.757 -0.396; H -1.690 1.964 -0.762", "its_clusters_with_outer_waters": [{"hydrogen_bonds_given_to_the_outer_waters": 10, "hydrogen_bonds_taken_from_them": 7, "ωB97M-V_charge_on_them_e": 0.33, "B3LYP-D4_bonds_to_the_centre_Å": {"Cl": [2.493], "H₂O": [2.118, 2.123, 2.145, 2.152, 2.185]}, "ωB97M-V_chemical_potential_less_that_with_no_outer_waters_kJ_per_mol": -21.5}], "the_first_cluster's_B3LYP-D4_atoms_Å": "Co 0.000 0.000 0.000; Cl 2.100 -1.131 0.724; O -0.973 -0.136 1.952; O 0.779 0.280 -1.979; O -0.806 -1.937 -0.292; O 0.693 1.953 0.464; O -1.840 0.846 -0.728; H -1.938 -0.262 1.802; H -0.652 -0.940 2.434; H 0.476 1.096 -2.455; H 0.552 -0.470 -2.584; H -1.741 -2.080 -0.564; H -0.247 -2.573 -0.783; H 1.635 2.190 0.244; H 0.549 2.171 1.418; H -2.594 0.658 -0.125; H -1.767 1.829 -0.838; O -3.450 -2.153 -1.034; H -3.283 -1.700 -1.894; H -3.867 -3.003 -1.241; O 0.255 -2.308 3.024; H 1.007 -2.124 2.421; H 0.611 -2.175 3.916; O -2.400 -0.581 -3.045; H -2.167 -0.020 -2.268; H -1.584 -1.096 -3.225; O -0.001 2.164 3.086; H -0.683 2.830 3.259; H -0.492 1.341 2.854; O -0.060 2.458 -3.393; H 0.606 2.902 -3.938; H -0.761 2.133 -4.019; O -3.566 -0.332 1.021; H -3.718 -1.058 0.373; H -4.434 -0.078 1.366; O -1.123 3.441 -1.044; H -0.763 3.255 -1.942; H -0.406 3.126 -0.450; O -2.007 1.379 -4.936; H -2.799 1.930 -5.023; H -2.258 0.658 -4.307; O 1.286 -3.298 -1.503; H 1.510 -4.226 -1.332; H 1.807 -2.770 -0.862; O 0.079 -1.859 -3.513; H 0.536 -2.518 -2.944; H 0.480 -1.932 -4.391; O 3.527 0.374 -1.789; H 3.614 -0.244 -1.042; H 2.555 0.345 -1.965; O 3.220 2.604 -0.213; H 3.434 1.867 -0.838; H 3.237 3.410 -0.752"}], "run_times": ["a search by a learned potential (OrbMol-v2, with a cheap continuum), with single points by B3LYP-D4 in C-PCM water in PySCF, 5 runs (3 to 22 atoms): 18 to 286 s each on 8 vCPUs (AMD EPYC).", "relaxation of the likeliest forms by B3LYP-D4 in C-PCM water, in PySCF, 4 runs (17 to 22 atoms): 819 to 1,046 s each on 8 vCPUs (AMD EPYC, Intel Xeon).", "a search by a learned potential (OrbMol-v2, with a cheap continuum), with single points and forces by B3LYP-D4 in C-PCM water in PySCF, 2 runs (20 to 22 atoms): 218 to 264 s each on 8 vCPUs (AMD EPYC).", "relaxation of the likeliest forms by B3LYP-D4 in C-PCM water, in PySCF (3 atoms): 17 s on 4 vCPUs (AMD EPYC).", "vibrations by B3LYP-D4 in C-PCM water, in PySCF (3 atoms): 5 s on 4 vCPUs (AMD EPYC).", "def2-TZVPD single points in PySCF, in four functionals in SMD water, and in ωB97M-V also in C-PCM and a vacuum, 9 runs (1 to 19 atoms): 9 to 529 s each on 4 vCPUs (AMD EPYC, Intel Xeon).", "vibrations by B3LYP-D4 in C-PCM water, in PySCF, 4 runs (14 to 19 atoms): 224 to 388 s each on 16 vCPUs (AMD EPYC, Intel Xeon).", "a search of outer waters by a learned potential (OrbMol-v2, with a cheap continuum), 7 runs (37 to 55 atoms): 419 to 971 s each on 32 vCPUs (AMD EPYC, Intel Xeon).", "relaxation with outer waters by B3LYP-D4 in C-PCM water, in PySCF, 7 runs (37 to 55 atoms): 310 to 1,806 s each on 16 vCPUs (AMD EPYC, Intel Xeon).", "vibrations with outer waters by B3LYP-D4 in C-PCM water, in PySCF, 15 runs (37 to 55 atoms): 642 to 2,063 s each on 32 vCPUs (AMD EPYC, Intel Xeon).", "def2-TZVPD single points in PySCF, in three functionals in SMD water, 4 runs (53 to 55 atoms): 1,212 to 1,709 s each on 16 vCPUs (AMD EPYC).", "single point by B3LYP-D4 in C-PCM water, in PySCF (1 atoms): 11 s on 4 vCPUs (AMD EPYC).", "def2-TZVPD single points in PySCF, in three functionals in SMD water, 3 runs (37 atoms): 535 to 639 s each on 8 vCPUs (AMD EPYC, Intel Xeon)."]}